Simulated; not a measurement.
{"formula": "AgF", "space_group": "P2_1/m", "property": "optical response and colour of a metal", "method": {"name": "r²SCAN", "program": "dft", "known_error": "In our tests on 21 metals, its reflectance near 633 nm missed the measured one by 4 percentage points in the median, but by 19 to 28 in copper, TiN and AuAl₂, and in an earlier test by 38 in VN."}, "notes": ["The spectrum is that of independent particles, without local fields or spin–orbit coupling. The free electrons' damping isn't calculated, but taken as 0.1 eV. The transitions between bands are smeared by 0.1 eV, and their lifetimes, which would smooth peaks and dips, are left out.", "A reflectance is a flat surface's at normal incidence, and the colour is that of its mirror reflection in daylight. They and ε are means over polarisations. The film is free-standing and has that mean ε, and the sunlight is AM1.5G. The sphere is far smaller than the wavelength, and a value for a range is a mean over photon energy.", "r²SCAN puts the filled d bands of Ag too high, so any transitions from them begin too low, in a true metal by some tenths of an eV.", "The remaining notes are on the crystal's structure and ground state.", "r²SCAN puts Cu's and Ag's filled d levels too high, so such a compound's gap is typically 1 to 2 eV too narrow, and can close."], "caution": "Some of these results are doubtful; see the notes after them.", "values": {"unscreened_plasma_energy_of_free_electrons_eV": null, "polarisation_of_plasmon_and_onset": "none, as they are those of the mean ε", "lowest_plasmon_eV": null, "interband_onset_eV": 1.69, "reflectance_percent": {"450 nm": 15, "550 nm": 16, "633 nm": 17, "650 nm": 17}, "permittivity_at_633_nm": {"ε1": 5.3, "ε2": 1.5}, "interband_ε2": {"0.5 eV": 0.01, "0.75 eV": 0.01, "1 eV": 0.0, "1.25 eV": 0.04, "1.5 eV": 0.46, "2 eV": 1.6, "3 eV": 2.0, "5 eV": 2.2}, "colour_CIELAB": {"L*": 47, "a*": 0, "b*": 2, "C*": 2}, "sunlight_absorbed_by_an_opaque_piece_percent": 85, "daylight_through_a_10_nm_film_percent": 80, "width_of_hyperbolic_range_eV": 0.0, "absorption_of_a_small_sphere_in_water_um2_per_um3": {"400 to 700 nm": 6.7, "700 to 1350 nm": 0.7}, "mean_interband_ε2_from_800_to_2500_nm": 0.08}, "structure": {"cell": {"a": 3.719, "b": 3.173, "c": 4.933, "beta": 99.77}, "sites": [["Ag", "2e", 0.1971, 0.25, 0.2254], ["F", "2e", 0.2997, 0.25, 0.7292]], "relaxed_in": "r²SCAN", "starting_structure": "a calculated one from the Open Quantum Materials Database"}, "ground_state": {"method": "r²SCAN", "program": "dft", "energy_above_hull_meV_per_atom": 9, "magnetic_order": "none"}, "notes_on_the_results": {"notes": ["In this method it is a semimetal, whose few free carriers depend on how the Fermi level is smeared. Their plasma energy comes out about 0.3 eV, which is too rough to count as a value, and the plasmon gets none either.", "Up to 8 eV, the mean ε₂ of the transitions between bands has a local peak of 2.3 at 3.5 eV. It first reaches 1 at 1.69 eV.", "The absorption of a small sphere of it in water has no strong, clear peak between 0.5 and 5 eV, but rises to 24 μm² per μm³ by 5 eV. The sphere's plasmon needs ε₁ near −3.5 and a small ε₂.", "The remaining notes are on the crystal's structure and ground state.", "The crystal lies 9 meV per atom above another structure of this formula, one from our own calculations in space group P6_3/mmc."]}, "run_times": {"this_property": ["r²SCAN single point with independent-particle optics (4 atoms, 1,008 k-points, 504-point k-mesh for the optics, 46 bands, k·p interpolation between the k-points): 29 s on 4 vCPUs (AMD EPYC)."]}}